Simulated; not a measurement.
{"formula": "Sr3Ta6Si4O26", "space_group": "P-62m", "property": "quasiparticle band gap", "method": {"name": "G₀W₀ from r²SCAN, without phonons or spin–orbit coupling, but for the values that name the coupling", "program": "dft", "known_error": "In our tests on 47 oxides of early transition metals, G₀W₀ from r²SCAN was nearly always too wide: by 0.3 eV on average against ten band gaps, and by 1.2 against 37 edges of absorption. With Ti, V or Cr that is probably partly because our basis is incomplete."}, "notes": ["For the gap with spin–orbit coupling, each band edge is moved as the coupling moves it in r²SCAN.", "Excitons absorb light below this gap: by some tens of meV in a covalent semiconductor, by up to several tenths of an eV in an oxide, and by 1 to 4 eV where molecular ions or separate groups, such as NO₂⁻ or VO₄³⁻, hold them.", "The DFT code gives the quasiparticle levels, and our own scripts extrapolate them in plane waves and k-points and interpolate them onto a denser mesh of k-points."], "caution": "Some of these results are doubtful; see the notes after them.", "structure": {"cell": {"a": 8.932, "c": 7.633}, "sites": [["Sr", "3f", 0.3993, 0, 0], ["Ta", "6i", 0.7616, 0, 0.255], ["Si", "4h", "1/3", "2/3", 0.2891], ["O", "2d", "1/3", "2/3", 0.5], ["O", "3f", 0.7848, 0, 0], ["O", "3g", 0.713, 0, 0.5], ["O", "6i", 0.187, 0, 0.2713], ["O", "12l", 0.1774, 0.6868, 0.2061]], "relaxed_in": "r²SCAN", "starting_structure": "a measured one from the Crystallography Open Database"}, "values": {"band_gap_eV": 5.34, "gap_type": "direct, or nearly so", "valence_top_at": "Γ", "conduction_bottom_at": "Γ", "least_direct_gap_eV": 5.34, "numerical_error_eV": 0.08, "quasiparticle_weight_at_valence_top": 0.76, "quasiparticle_weight_at_conduction_bottom": 0.81, "gap_between_the_same_states_in_r²SCAN_eV": 3.73, "gap_between_the_same_states_with_bare_exchange_eV": 13.8, "band_gap_with_spin_orbit_eV": 5.31, "least_direct_gap_with_spin_orbit_eV": 5.31}, "ground_state": {"method": "r²SCAN", "program": "dft", "energy_above_hull_meV_per_atom": 5, "band_gap_eV": 3.73, "band_gap_with_spin_orbit_eV": 3.69, "magnetic_order": "none"}, "notes_on_the_results": {"notes": ["Those differ slightly, which adds to the error of any difference between the runs, and can by itself fail a check.", "Other k-points, in another valley or along a flat band, lie so near an edge in energy that whether the gap is direct is too close to tell. Taken at face value, the valence band is about as high at M as at Γ, and the conduction band is 0.03 eV higher at M than at Γ.", "On 12 k-points, with the screening and the empty bands cut off at 100 eV, G₀W₀'s gap is an unconverged 5.06 eV. Extrapolating the mesh, from 8 and 12 points, changes that by −0.04 eV. Extrapolating the basis, by runs with harder PAW files and cutoffs of up to 260 eV on a coarser mesh, and by a remainder that is fitted to higher cutoffs in small cells, changes it by +0.33 eV. The numerical error is about ±0.08 eV, mostly from the basis."]}, "run_times": {"this_property": ["G₀W₀@r²SCAN quasiparticle energies with their ground state, 2 runs (39 atoms, 1,338 bands, 100 eV screening cutoff): 56 s (2×2×2 k-mesh) and 2.8 min (12 k-points) on 16 vCPUs (Intel Xeon).", "G₀W₀@r²SCAN quasiparticle energies with their ground state (39 atoms, 1 k-point, 1,338 bands, 100 eV screening cutoff): 31 s on 4 vCPUs (Intel Xeon).", "G₀W₀@r²SCAN quasiparticle energies with their ground state, 2 runs (39 atoms, 1 k-point): 2.1 min (1,470 bands, 105 eV screening cutoff) and 5.9 min (2,720 bands, 165 eV screening cutoff) on 16 vCPUs (Intel Xeon).", "G₀W₀@r²SCAN quasiparticle energies with their ground state (39 atoms, 1 k-point, 5,203 bands, 260 eV screening cutoff): 12 min on 60 vCPUs (Intel Xeon).", "r²SCAN single point with band energies, 2 runs (39 atoms, 3×3×3 k-mesh): 21 s (bands at 2 k-points) and 29 s (bands at 1 k-point) on 4 vCPUs.", "r²SCAN+SOC single point with band energies (39 atoms, 3×3×3 k-mesh, with a search for the band edges over many further k-points): 44 s on 16 vCPUs (Intel Xeon).", "Together these used 15 vCPU-hours."]}}